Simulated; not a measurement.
{"formula": "CsCeMnTe3", "space_group": "Cmcm", "property": "magnetic ground state among collinear orders", "method": {"name": "r²SCAN+rVV10", "program": "dft", "known_error": "On compounds of Ce, Yb and the actinides in our tests, it told rightly whether a magnet has a net moment or is an antiferromagnet in 29 of 41, and gave moments to 30 of 43 that have no magnetic order. Its competing phases and elements may have used any of our builds. Put on one zero, their energies agreed within 0.13 meV per atom in nine of ten, but about one magnetic run in fifty ended in another state."}, "notes": ["The moments are spins alone, and a site's is that within a sphere whose radius is about 0.4 of its atom's shortest bond.", "The values with spin–orbit coupling rest on a further run, with no atom moved and the spins started along c. All the others leave it out. A small change in Ce's spin doesn't show that the coupling matters little.", "r²SCAN leaves the 4f electron of trivalent Ce at the Fermi level, which can make an insulator a metal. A partly filled 4f shell has several states in r²SCAN, and a calculation can end in one that is up to 0.1 eV per atom above the lowest.", "The moment on Ce is the spin alone, without the orbital moment, which opposes the spin and is usually larger."], "caution": "Some of these results are doubtful; see the notes after them.", "structure": {"cell": {"a": 4.575, "b": 16.545, "c": 12.127}, "sites": [["Cs", "4c", 0, 0.258, 0.25], ["Ce", "4a", 0, 0, 0], ["Mn", "4c", 0, 0.5401, 0.25], ["Te", "4c", 0, 0.943, 0.25], ["Te", "8f", 0, 0.3727, 0.5614]], "relaxed_in": "r²SCAN+rVV10", "starting_structure": "a calculated one from the Open Quantum Materials Database"}, "values": {"magnetic_order": "antiferromagnetic", "kind_of_order_is_decided_in_this_method": true, "net_moment_μB_per_formula_unit": 0.0, "site_moments_μB": {"Ce": [1.04, -1.04], "Mn": [4.3, -4.3]}, "with_spin_orbit": {"sizes_of_spin_moments_μB": {"Ce": 1.03, "Mn": 4.3}}, "without_it_on_the_same_k_points": {"sizes_of_spin_moments_μB": {"Ce": 1.04, "Mn": 4.3}}, "list_of_orders": [{"order": "the ground state's order (spins opposed in all of the Mn–Mn pairs at 4.59 Å, none at 6.21 Å, all of the Ce–Ce pairs at 6.07 Å and half of the Ce–Mn pairs at 8.19 Å)", "energy_meV_per_magnetic_atom": -11.8}, {"order": "spins opposed in all of the Mn–Mn pairs at 4.59 Å, all at 6.21 Å, none of the Ce–Ce pairs at 6.07 Å and all of the Ce–Mn pairs at 8.19 Å", "energy_meV_per_magnetic_atom": -7.5}, {"order": "spins opposed in all of the Mn–Mn pairs at 4.59 Å, all at 6.21 Å, none of the Ce–Ce pairs at 6.07 Å and none of the Ce–Mn pairs at 8.19 Å", "energy_meV_per_magnetic_atom": -7.4}, {"order": "parallel spins", "energy_meV_per_magnetic_atom": 0}, {"order": "Ce opposed to Mn (spins opposed in none of the Mn–Mn pairs at 4.59 Å, none at 6.21 Å, none of the Ce–Ce pairs at 6.07 Å and all of the Ce–Mn pairs at 8.19 Å)", "energy_meV_per_magnetic_atom": 13.8}]}, "ground_state": {"method": "r²SCAN+rVV10", "program": "dft", "energy_above_hull_meV_per_atom": 0}, "notes_on_the_results": {"notes": ["By their coarse meshes of k-points, the list's energies can be several meV off.", "Mn spins are opposed in all of the Mn–Mn pairs at 4.57 Å and in none at 6.21 Å. Ce spins are opposed in all of the Ce–Ce pairs at 4.57 Å and in all at 6.06 Å.", "This is the lowest state found from ten collinear starts. The list's distances and energies, per Ce or Mn atom, are from rougher runs with fewer k-points, on the structure relaxed from parallel spins. With the two compared states relaxed and with the full k-points, this state lies 11.6 meV per Ce or Mn atom below parallel spins. The list leaves out further states, from −2.9 up.", "Beside the open 4f shell of trivalent Ce, the gap in r²SCAN+rVV10 usually opens at the 4f levels, and one of this size was typically a third of HSE06's in our tests."]}}